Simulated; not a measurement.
{"formula": "CaZn2GaAl", "space_group": "Imm2", "property": "optical response and colour of a metal", "method": {"name": "r²SCAN", "program": "dft", "known_error": "In our tests on 21 metals, its reflectance near 633 nm missed the measured one by 4 percentage points in the median, but by 19 to 28 in copper, TiN and AuAl₂, and in an earlier test by 38 in VN."}, "notes": ["The spectrum is that of independent particles, without local fields or spin–orbit coupling. The free electrons' damping isn't calculated, but taken as 0.1 eV. The transitions between bands are smeared by 0.1 eV, and their lifetimes, which would smooth peaks and dips, are left out.", "A reflectance is a flat surface's at normal incidence, and the colour is that of its mirror reflection in daylight. They and ε are means over polarisations. The film is free-standing and has that mean ε, and the sunlight is AM1.5G. The sphere is far smaller than the wavelength, and a value for a range is a mean over photon energy. The dip is the lowest clear local minimum from 390 to 750 nm, and its place is only rough.", "The lowest plasmon is taken as the first energy at which ε₁ rises through zero with an ε₂ under 2, or under 5 if that zero is sharp. The strongest peak of energy loss can lie far higher. Over 8 eV ε₁ often grazes zero, so the plasmon can be many eV wide, and another zero could have counted. Its energy hasn't been tested against measurement."], "structure": {"cell": {"a": 4.106, "b": 4.123, "c": 11.138}, "sites": [["Ca", "2a", 0, 0, 0], ["Zn", "2a", 0, 0, 0.3879], ["Zn", "2b", 0, 0.5, 0.7496], ["Ga", "2a", 0, 0, 0.6097], ["Al", "2b", 0, 0.5, 0.2505]], "relaxed_in": "r²SCAN", "starting_structure": "a calculated one from the Alexandria database"}, "values": {"unscreened_plasma_energy_of_free_electrons_eV": 6.03, "least_unscreened_plasma_energy_over_polarisations_eV": 5.97, "polarisation_of_plasmon_and_onset": "none, as they are those of the mean ε", "lowest_plasmon_eV": 13.08, "interband_onset_eV": null, "reflectance_percent": {"450 nm": 58, "550 nm": 54, "633 nm": 52, "650 nm": 51}, "permittivity_at_633_nm": {"ε1": 5.3, "ε2": 22}, "dip_in_reflectance": {"wavelength_nm": 420, "reflectance_percent": 51}, "interband_ε2": {"0.5 eV": 26, "0.75 eV": 20, "1 eV": 15, "1.25 eV": 12, "1.5 eV": 12, "2 eV": 22, "3 eV": 16, "5 eV": 5.5}, "colour_CIELAB": {"L*": 79, "a*": -2, "b*": -3, "C*": 3}, "sunlight_absorbed_by_an_opaque_piece_percent": 40, "daylight_through_a_10_nm_film_percent": 19, "width_of_hyperbolic_range_eV": 0.0, "absorption_of_a_small_sphere_in_water_um2_per_um3": {"400 to 700 nm": 13, "700 to 1350 nm": 7.8}, "mean_interband_ε2_from_800_to_2500_nm": 16}, "ground_state": {"method": "r²SCAN", "program": "dft", "energy_above_hull_meV_per_atom": 5, "magnetic_order": "none"}, "notes_on_the_results": {"notes": ["The free electrons' plasma energy is 6.03 eV (6.0 along a, 6.1 along b and 6.0 along c). The mean ε₁ first rises through zero at 1.49 eV, but with an ε₂ of 13 that is too damped to count as a plasmon. The lowest zero that is sharp, or has little loss, is the plasmon at 13.08 eV.", "Up to 8 eV, the mean ε₂ of the transitions between bands has local peaks of 26 at 0.6 eV, 23 at 2.4 eV and 18 at 3.3 eV. It is already over 1 at 0.3 eV, the lowest energy that is looked at, so no onset is given. A clear window, in which it stays under 1 just above the plasmon, is looked for only where the plasmon lies under 5 eV.", "At 633 nm, depending on the polarisation, it reflects 51% along a, 53% along b and 51% along c, a contrast of 2 points.", "Between 0.5 and 5 eV, a small sphere of it in water absorbs with its most prominent peak at 1.43 eV, where its cross-section for each volume is 12 μm² per μm³ and ε is −2.1 + 10i for the polarisation that absorbs most. By 5 eV that cross-section has risen further, to 78. The sphere's plasmon needs ε₁ near −3.5 and a small ε₂.", "From 2.28 eV to 2.45 eV, ε₁ is negative for one polarisation and positive for another, and that is the widest of several such stretches. But to count as hyperbolic it has to be larger in size than ε₂ in both, and no such range is 0.05 eV wide. Within that stretch it comes nearest at 2.38 eV, where ε is 2.1 + 24i along a, 0.86 + 23i along b and −1.9 + 23i along c."]}, "run_times": {"this_property": ["r²SCAN single point with independent-particle optics (5 atoms, 768 k-points, 384-point k-mesh for the optics, 59 bands, k·p interpolation between the k-points): 59 s on 4 vCPUs (AMD EPYC)."]}}